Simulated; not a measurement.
{"formula": "Mg2MnNb2O8", "space_group": "C2/c", "property": "band gap", "method": {"name": "HSE06, without phonons or spin–orbit coupling", "program": "dft", "known_error": "In our tests on 44 magnetic insulators of 3d metals, HSE06 missed the measured gap, mostly an edge of absorption, by 0.7 eV on average, and was usually too wide."}, "notes": ["Excitations within a partly filled d shell can absorb light far below this gap.", "Coordinates of k are in the reciprocal axes of the conventional cell.", "The remaining notes are on the crystal's structure and ground state.", "r²SCAN+U can choose the wrong magnetic order, or give one to a crystal that really has none."], "structure": {"cell": {"a": 19.225, "b": 5.977, "c": 5.154, "beta": 90.16}, "sites": [["Mg", "8f", 0.2295, 0.14, 0.2531], ["Mn", "4e", 0, 0.1639, 0.25], ["Nb", "8f", 0.1178, 0.3303, 0.759], ["O", "8f", 0.0609, 0.125, 0.9082], ["O", "8f", 0.0729, 0.3944, 0.4275], ["O", "8f", 0.1885, 0.3945, 0.0439], ["O", "8f", 0.1916, 0.1456, 0.6154]], "relaxed_in": "r²SCAN+U (U = 1.7 eV on Mn)", "starting_structure": "a calculated one from the Materials Project"}, "values": {"band_gap_eV": 3.83, "gap_type": "indirect, but nearly direct", "valence_top_at": "zone-boundary point k = (1, 0, −0.5)", "conduction_bottom_at": "zone-boundary point k = (0, 0, 0.5)", "least_direct_gap_eV": 3.85, "least_direct_gap_at": "zone-boundary point k = (0, 0, 0.5)", "sizes_of_the_largest_moments_within_atomic_spheres_μB": {"Mn": 4.22}}, "ground_state": {"method": "r²SCAN+U", "program": "dft", "energy_above_hull_meV_per_atom": 4, "band_gap_eV": 2.89, "magnetic_order": "antiferromagnetic"}, "run_times": {"this_property": ["HSE06 single point with band energies (26 atoms, 24 k-points, bands at 3 k-points, spin-polarised): 77 s on 16 vCPUs (AMD EPYC)."]}}